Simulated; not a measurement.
{"material": "amorphous Ga₆₀Zn₄₀ oxide", "family": "amorphous oxide semiconductors", "design": {"base": "Zn", "second": "Ga", "second_percent": 60, "third": null, "third_percent": 0, "fourth": null, "fourth_percent": 0}, "nominal_atomic_percent": {"Ga": 26.09, "O": 56.52, "Zn": 17.39}, "method": "One cell of this glass, which learned potentials quenched from the melt and DFT then relaxed. One cell's values scatter about the glass's. Springs kept the hot anions from pairing. So fast a quench leaves more disorder than a real glass has, and the composition may really crystallise or unmix. VASP then calculated the cells in r²SCAN+rVV10 at one k-point, without spin. A cell counts as relaxed if no force is over 0.15 eV/Å. A learned potential proposes how the ions follow a strain or a field, and directions in which it slides are pinned. That can leave one cell's modulus a fifth too high. The moduli are Voigt's averages, an upper bound. Neighbours are counted within 1.32 times the cation's usual distance to its three nearest anions, and their means are over the cations. The mean bond length averages each kind of bond's median. The formation energy is from the elements' crystals and molecules, whose runs had their own cutoff and k-meshes, with no correction. The electrons' responses are plain r²SCAN's. The spectrum is of independent electrons on a finer mesh, with the empty bands raised by HSE06's shift. Tauc's line is fitted where α is 30,000 to 200,000 per cm, and no gap is given where it ends well below the cells' lowest transitions. The index is at 633 nm, from ε∞ in a finite field, with that spectrum's dispersion.", "check_against_measurements": {"summary": "Against measurements on dense films and bulk glasses of oxides and oxynitrides, this method's mean error, and its root-mean-square error in a change, were: density 1% low and 5% (45 cases); Young's modulus 18% low and 21% (29 cases); index 1% high and 3% (34 cases); dielectric constant κ 3% low and 37% (76 cases); Tauc gap 13% low and 23% (31 cases, and 1 with no value). Over amorphous materials of all sorts, they were 1% high and 2% for 50 bond lengths, and 1% high and 13% for 53 coordination numbers. No formation energy or thermal conductivity was compared.", "properties": {"density": {"bar": "met", "least_change_taken_as_resolved": "12%"}, "Young's modulus": {"bar": "missed, with an error in a change of 21% (23% among films), against a bar of 11% and 64% for predicting no change", "least_change_taken_as_resolved": "26%"}, "refractive index": {"bar": "missed, with an error in a change of 4.1% among films, against a bar of 3.5% and 19% for predicting no change", "least_change_taken_as_resolved": "7%"}, "dielectric constant κ": {"bar": "missed, with an error in a change of 37% (45% among films), against a bar of 15% and 90% for predicting no change", "least_change_taken_as_resolved": "57%"}, "mean bond length": {"bar": "missed, with an error in a change of 2.7% among films, against a bar of 2% and 22% for predicting no change", "least_change_taken_as_resolved": "4%"}, "mean coordination number": {"bar": "missed, with an error in a change of 13% (15% among films), against a bar of 10% and 69% for predicting no change", "least_change_taken_as_resolved": "17%"}}}, "atoms_in_the_cell": {"Ga": 26, "O": 57, "Zn": 18}, "density_g_per_cm3": 5.488, "youngs_modulus_gpa": 101.497, "mean_coordination": 4.386, "mean_bond_length_angstrom": 1.934, "formation_energy_ev_per_atom": -1.858, "bulk_modulus_gpa": 90.7, "shear_modulus_gpa": 38.636, "failures": [], "structure_from_the_learned_potential": {"cubic_cell_side_angstrom": 10.578, "positions_angstrom": {"Ga": [[9.78, 4.892, 5.502], [9.789, 9.964, 1.596], [5.913, 2.667, 8.959], [5.08, 3.629, 4.017], [3.662, 0.662, 3.265], [1.065, 1.117, 8.426], [9.387, 5.83, 8.332], [2.196, 5.355, 5.05], [9.156, 2.382, 6.504], [5.53, 4.236, 1.027], [2.404, 8.343, 4.554], [9.384, 9.995, 7.261], [0.468, 8.561, 9.671], [3.653, 7.783, 9.692], [7.891, 7.364, 6.19], [2.451, 4.976, 0.558], [10.122, 5.426, 1.057], [3.311, 9.854, 7.132], [6.241, 6.061, 9.176], [3.213, 2.175, 6.104], [3.692, 4.906, 7.946], [3.178, 2.065, 0.465], [7.997, 0.421, 10.276], [9.203, 2.596, 3.101], [5.57, 9.175, 4.707], [6.002, 1.01, 6.33]], "O": [[5.213, 10.074, 3.103], [3.847, 8.233, 0.904], [7.612, 6.544, 7.908], [0.264, 10.028, 8.461], [6.852, 4.865, 10.455], [5.214, 1.211, 8.09], [9.886, 9.437, 3.383], [8.065, 1.172, 2.89], [6.044, 4.983, 5.051], [2.643, 3.704, 6.893], [8.714, 6.301, 4.818], [4.012, 9.329, 8.739], [1.915, 7.605, 9.115], [3.26, 0.532, 1.413], [9.606, 0.895, 0.501], [6.379, 4.187, 2.639], [4.496, 10.284, 5.819], [2.493, 1.611, 4.479], [9.062, 6.481, 2.126], [6.317, 7.389, 2.597], [9.294, 8.458, 6.348], [8.376, 9.223, 0.684], [4.767, 2.869, 10.516], [5.545, 4.27, 8.064], [1.678, 1.732, 10.004], [2.222, 9.81, 3.477], [6.195, 7.777, 5.762], [0.677, 9.137, 0.8], [8.78, 4.383, 7.05], [4.489, 6.439, 8.784], [1.203, 6.05, 1.253], [2.474, 0.911, 7.26], [6.22, 0.11, 0.481], [9.529, 3.662, 1.573], [7.373, 2.17, 6.892], [9.794, 0.649, 5.852], [7.468, 2.174, 9.799], [6.444, 7.649, 10.208], [2.137, 3.314, 1.415], [8.0, 10.175, 8.538], [2.436, 4.622, 9.325], [4.091, 7.708, 4.153], [0.294, 5.733, 7.13], [9.821, 4.808, 9.834], [3.398, 4.501, 3.932], [6.969, 10.333, 5.344], [8.92, 3.286, 4.779], [9.651, 7.474, 9.274], [10.522, 2.444, 7.806], [2.067, 8.793, 6.312], [4.754, 2.176, 2.843], [1.263, 6.933, 4.355], [4.979, 2.452, 5.59], [4.147, 5.448, 1.123], [0.757, 4.295, 4.708], [0.295, 1.767, 2.942], [3.179, 6.137, 6.463]], "Zn": [[2.395, 9.386, 1.495], [0.394, 2.208, 0.908], [7.691, 7.428, 1.181], [5.253, 10.487, 9.479], [6.275, 1.13, 2.301], [5.646, 9.011, 1.419], [7.951, 8.384, 9.262], [6.857, 4.048, 6.514], [4.397, 6.847, 2.403], [7.225, 5.791, 3.473], [8.434, 3.611, 10.454], [10.067, 7.417, 3.619], [1.551, 7.188, 7.238], [8.541, 10.482, 4.356], [1.008, 4.033, 8.128], [0.759, 0.414, 4.287], [1.809, 3.173, 3.38], [4.855, 6.426, 5.51]]}}, "structure_relaxed_by_dft": {"cubic_cell_side_angstrom": 10.569, "positions_angstrom": {"Ga": [[9.774, 4.884, 5.499], [9.779, 9.997, 1.612], [5.921, 2.662, 8.917], [5.085, 3.629, 3.999], [3.658, 0.652, 3.264], [1.054, 1.109, 8.432], [9.373, 5.823, 8.331], [2.198, 5.314, 5.092], [9.138, 2.382, 6.51], [5.561, 4.219, 1.015], [2.393, 8.317, 4.55], [9.381, 9.988, 7.244], [0.448, 8.545, 9.689], [3.632, 7.775, 9.693], [7.885, 7.357, 6.18], [2.47, 4.984, 0.568], [10.132, 5.434, 1.048], [3.294, 9.855, 7.118], [6.236, 6.061, 9.175], [3.206, 2.186, 6.093], [3.686, 4.911, 7.939], [3.192, 2.071, 0.472], [7.987, 0.417, 10.259], [9.184, 2.594, 3.086], [5.56, 9.146, 4.686], [5.99, 0.993, 6.318]], "O": [[5.215, 10.066, 3.088], [3.841, 8.214, 0.917], [7.603, 6.555, 7.912], [0.256, 10.007, 8.465], [6.883, 4.862, 10.435], [5.18, 1.208, 8.066], [9.884, 9.429, 3.398], [8.056, 1.155, 2.866], [6.045, 4.989, 5.028], [2.622, 3.735, 6.85], [8.71, 6.295, 4.811], [3.979, 9.327, 8.736], [1.89, 7.579, 9.121], [3.248, 0.526, 1.409], [9.605, 0.92, 0.475], [6.418, 4.161, 2.63], [4.483, 10.275, 5.793], [2.483, 1.612, 4.47], [9.058, 6.473, 2.13], [6.333, 7.397, 2.617], [9.313, 8.427, 6.36], [8.368, 9.238, 0.691], [4.78, 2.867, 10.489], [5.54, 4.275, 8.037], [1.692, 1.745, 9.992], [2.222, 9.792, 3.476], [6.182, 7.775, 5.786], [0.666, 9.14, 0.82], [8.759, 4.379, 7.052], [4.482, 6.436, 8.791], [1.222, 6.076, 1.257], [2.457, 0.925, 7.248], [6.204, 0.121, 0.471], [9.535, 3.669, 1.57], [7.349, 2.164, 6.902], [9.791, 0.653, 5.84], [7.467, 2.173, 9.778], [6.434, 7.655, 10.222], [2.141, 3.323, 1.424], [7.983, 10.167, 8.509], [2.446, 4.603, 9.326], [4.095, 7.702, 4.152], [0.289, 5.726, 7.12], [9.858, 4.786, 9.815], [3.405, 4.505, 3.936], [6.968, 10.301, 5.345], [8.896, 3.277, 4.775], [9.617, 7.445, 9.318], [10.502, 2.441, 7.814], [2.041, 8.8, 6.302], [4.745, 2.177, 2.822], [1.257, 6.899, 4.366], [4.981, 2.454, 5.572], [4.176, 5.437, 1.13], [0.751, 4.268, 4.698], [0.284, 1.744, 2.93], [3.179, 6.16, 6.477]], "Zn": [[2.389, 9.366, 1.505], [0.411, 2.216, 0.899], [7.705, 7.444, 1.188], [5.213, 10.497, 9.475], [6.262, 1.122, 2.281], [5.645, 9.003, 1.394], [7.92, 8.378, 9.228], [6.845, 4.046, 6.486], [4.415, 6.836, 2.412], [7.251, 5.774, 3.451], [8.458, 3.59, 10.435], [10.065, 7.412, 3.625], [1.525, 7.201, 7.237], [8.529, 10.478, 4.348], [0.993, 4.031, 8.16], [0.761, 0.407, 4.294], [1.801, 3.172, 3.373], [4.852, 6.416, 5.518]]}}, "run_times": ["melt and quench on the learned potential PET-MAD-S 1.6 (with VASP's single points, to correct its pressure), 6 runs (99 to 101 atoms): 2,240 to 5,024 s each on 16 vCPUs (AMD EPYC).", "r²SCAN+rVV10 relaxation in VASP, 6 runs (99 to 101 atoms): 592 to 1,333 s each on 16 vCPUs (AMD EPYC, Intel Xeon).", "r²SCAN response to a field in VASP, 4 runs (99 to 101 atoms): 1,410 to 3,523 s each on 16 vCPUs (AMD EPYC, Intel Xeon).", "r²SCAN+rVV10 force constants in VASP, 4 runs (99 to 101 atoms): 1,129 to 1,958 s each on 16 vCPUs (AMD EPYC, Intel Xeon).", "r²SCAN+rVV10 elastic constants in VASP, 6 runs (99 to 101 atoms): 2,015 to 3,138 s each on 16 vCPUs (AMD EPYC, Intel Xeon).", "HSE06 levels in VASP, 4 runs (99 to 101 atoms): 361 to 476 s each on 16 vCPUs (AMD EPYC).", "r²SCAN optical spectrum in VASP, 4 runs (99 to 101 atoms): 1,446 to 3,432 s each on 16 vCPUs (AMD EPYC)."]}